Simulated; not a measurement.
{"formula": "Hf6CoSb2", "space_group": "P-62m", "property": "electric field gradients and quadrupole couplings", "method": {"name": "r²SCAN", "program": "dft", "known_error": "In our tests on 74 crystals, 83 quadrupole couplings of various elements lay typically 10% from the measured ones, and within 25% four times in five, though small ones can be far off."}, "notes": ["The gradients are for atoms at rest. Vzz is the tensor's principal value of largest size. A coupling is the size of eQVzz/h, for the isotope's tabulated quadrupole moment Q (Stone, IAEA, INDC(NDS)-0833, 2021). A site's number counts its element's sites in the structure's order.", "Spin–orbit coupling is left out, which can move the gradients at and beside Hf and Sb. In our tests it moved some heavy elements' by next to nothing, and Bi's in Bi₂Se₃ by over half."], "caution": "Some of these results are doubtful; see the notes after them.", "values": {"sites": {"Hf1": {"Vzz_1e21_V_per_m2": 16.7, "asymmetry": 0.55, "isotope": "177Hf", "quadrupole_coupling_size_MHz": 1358, "highest_NQR_line_MHz": 282}, "Hf2": {"Vzz_1e21_V_per_m2": -10.8, "asymmetry": 0.32, "isotope": "177Hf", "quadrupole_coupling_size_MHz": 881, "highest_NQR_line_MHz": 187}, "Co": {"Vzz_1e21_V_per_m2": 7.85, "asymmetry": 0.0, "isotope": "59Co", "quadrupole_coupling_size_MHz": 79.7, "highest_NQR_line_MHz": 17.1}, "Sb": {"Vzz_1e21_V_per_m2": -2.56, "asymmetry": 0.0, "Vzz_axis": "along c", "isotope": "121Sb", "quadrupole_coupling_size_MHz": 33.6, "highest_NQR_line_MHz": 10.1}}}, "structure": {"cell": {"a": 7.704, "c": 3.572}, "sites": [["Hf", "3f", 0.3977, 0, 0], ["Hf", "3g", 0.7613, 0, 0.5], ["Co", "1a", 0, 0, 0], ["Sb", "2d", "1/3", "2/3", 0.5]], "relaxed_in": "r²SCAN", "starting_structure": "a calculated one from the Materials Project"}, "ground_state": {"method": "r²SCAN", "program": "dft", "energy_above_hull_meV_per_atom": 0, "magnetic_order": "none"}, "notes_on_the_results": {"notes": ["By Löwdin's projections, Sb's p orbital along the axis of Vzz holds 1.22 electrons, and the two across it 1.23 each on average. These counts move charge from anions to cations, so they compare only between sites with like neighbours, and to about 0.03 electron. In our tests an imbalance of under 0.2 electron followed the gradient poorly.", "At Hf1, Hf2 and Co, a coarser mesh of k-points may change the gradient by up to a quarter, or by 0.04 × 10²¹ V/m² where it is small."]}, "run_times": {"this_property": ["r²SCAN single point with electric field gradients (9 atoms, 2,783 k-points): 44 s on 16 vCPUs (AMD EPYC).", "r²SCAN single point with electric field gradients (9 atoms, 1,458 k-points): 83 s on 4 vCPUs (AMD EPYC).", "r²SCAN single point (9 atoms, 686 k-points): 72 s on 4 vCPUs (AMD EPYC).", "Together these used 22 vCPU-minutes."]}}